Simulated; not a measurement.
{"material": "amorphous Zr₄₇Ti₃₁Hf₁₁Y₁₁ oxide", "nominal_atomic_percent": {"Hf": 3.74, "O": 66.04, "Ti": 10.53, "Y": 3.74, "Zr": 15.96}, "how_its_cells_were_made": "The learned potential PET-MAD-S 1.6 cooled 6 melts of about 100 atoms (starting temperature 3500 to 4200 K) at 77 to 240 K/ps, with its pressure corrected to DFT's, to 45% of their starting temperature, and then to 300 K in a few ps. VASP, in r²SCAN+rVV10 without spin, then relaxed each glass's atoms and volume at 0 K. Springs kept the hot anions from pairing. So fast a quench leaves more disorder than a real glass has, and the composition may really crystallise or unmix.", "cell": "Number 6 of 6. One cell's values scatter about the glass's.", "atoms_in_the_cell": {"Hf": 4, "O": 66, "Ti": 10, "Y": 4, "Zr": 16}, "structure": {"method": "A learned potential's quench, last relaxed in r²SCAN+rVV10 by our DFT code.", "cubic_cell_side_angstrom": 10.656, "positions_angstrom": {"Hf": [[0.85, 1.23, 5.36], [1.89, 5.77, 4.41], [8.68, 0.38, 7.41], [1.12, 3.12, 2.6]], "O": [[6.27, 6.53, 7.25], [9.86, 10.44, 9.28], [8.43, 9.32, 6.26], [4.94, 0.69, 3.09], [0.88, 5.33, 8.69], [8.95, 6.7, 6.23], [10.35, 2.29, 3.97], [5.44, 1.75, 10.62], [0.12, 3.38, 0.8], [7.59, 9.84, 3.22], [6.23, 3.37, 8.82], [2.94, 3.68, 8.33], [3.94, 10.16, 1.12], [2.83, 7.33, 0.91], [4.87, 7.52, 9.54], [1.0, 2.72, 6.9], [5.76, 8.88, 6.91], [2.9, 4.46, 2.98], [4.65, 9.72, 4.96], [7.13, 4.23, 6.59], [5.24, 10.12, 9.02], [8.76, 7.24, 3.7], [0.37, 6.1, 0.78], [2.77, 4.3, 5.6], [9.19, 3.03, 9.56], [4.49, 4.95, 0.09], [5.47, 3.53, 2.08], [2.15, 7.95, 9.24], [8.72, 5.36, 8.77], [2.78, 10.5, 8.63], [10.48, 8.48, 1.56], [2.13, 10.1, 2.98], [8.29, 0.82, 5.03], [1.56, 9.81, 0.08], [0.62, 7.38, 3.86], [7.68, 2.17, 2.86], [0.03, 0.27, 7.01], [8.51, 7.13, 1.02], [9.05, 4.95, 2.05], [3.17, 8.64, 6.84], [0.72, 5.75, 6.15], [2.23, 2.09, 4.09], [8.67, 2.4, 7.01], [5.13, 8.01, 2.21], [6.46, 7.85, 4.65], [7.97, 4.33, 4.27], [7.4, 4.14, 0.46], [6.47, 0.67, 6.76], [3.61, 6.0, 7.3], [1.26, 1.64, 9.5], [5.25, 5.54, 5.12], [10.48, 10.23, 4.38], [0.39, 1.12, 1.8], [4.34, 1.73, 7.82], [2.8, 2.1, 1.63], [8.79, 0.37, 1.02], [7.94, 8.39, 8.9], [10.42, 7.93, 9.52], [0.33, 8.29, 6.92], [5.4, 2.73, 5.01], [3.35, 7.24, 4.11], [6.96, 9.17, 0.74], [2.56, 0.8, 6.32], [6.57, 5.84, 2.7], [7.63, 0.88, 9.09], [0.46, 4.99, 3.26]], "Ti": [[2.39, 1.84, 8.08], [10.11, 6.6, 2.48], [7.42, 4.16, 2.46], [6.29, 7.91, 8.41], [5.68, 3.61, 0.12], [1.67, 4.42, 7.07], [5.89, 1.21, 8.84], [2.15, 0.36, 1.45], [7.98, 3.71, 8.22], [1.1, 7.82, 0.38]], "Y": [[3.08, 5.93, 9.37], [6.45, 0.5, 1.5], [4.38, 5.91, 2.19], [4.8, 4.12, 6.79]], "Zr": [[3.91, 9.28, 3.16], [10.19, 1.55, 10.51], [9.52, 4.81, 0.06], [10.2, 6.6, 7.83], [9.98, 8.33, 5.15], [6.81, 9.87, 5.2], [0.92, 9.55, 8.44], [8.83, 9.0, 10.65], [4.17, 10.34, 6.96], [3.69, 9.13, 10.06], [4.12, 2.49, 3.41], [7.42, 2.62, 5.22], [4.53, 7.37, 5.97], [7.14, 7.86, 2.4], [7.27, 6.02, 5.24], [9.29, 0.7, 3.1]]}}, "density": {"method": "The volume that VASP's r²SCAN+rVV10 gave after the learned potential's quench.", "known_error": "It was 4% from the measured density (root mean square) in 45 oxide glasses and dense films.", "g_per_cm3": 5.58}, "thermal_conductivity": {"method": "Calculated by the harmonic theory of Allen and Feldman, in r²SCAN+rVV10 without spin, by our plane-wave PAW DFT code. That relaxed the cell's atoms again at its volume, to 0.003 eV/Å, and found its force constants by perturbation theory, at 500 eV and Γ. They were interpolated to 4×4×4 wavevectors, with the long-ranged forces of the Born charges. A mode's diffusivity sums its couplings to the others by the heat flux, and we gave that sum's delta function a Gaussian's standard deviation of 1.2 meV, which is four spacings of the lower half of the modes. The modes have Bose–Einstein statistics, and the structure is frozen at every temperature. Anharmonicity, the long free paths of sound waves, any electrons' heat and a film's interfaces are left out.", "known_error": "It usually reads low, and it failed its check on films. For about 55 bulk oxide glasses at room temperature, it gave a median 0.8 of the measured value, and 0.65 to 1.1 for eight in ten. About a quarter of those were measured as diffusivities, which we multiplied by our own heat capacities. For 19 oxide and nitride films the median was 0.8 too, but that range was 0.5 to 1.6, and it predicted the changes between one laboratory's films no better than assuming none. In–Zn and In–Ga–Zn oxides read 0.45 to 0.75, and no oxide of Hf or Zr could be checked. Other temperatures are nearly unchecked, and the cold values can be much lower still, as Si₃N₄'s was at 100 K.", "at_300_k_w_per_m_k": 0.996, "along_x_y_and_z_at_300_k_w_per_m_k": [0.988, 1.03, 0.972], "by_temperature_w_per_m_k": {"100 K": 0.456, "150 K": 0.66, "200 K": 0.811, "250 K": 0.919, "300 K": 0.996, "400 K": 1.09, "500 K": 1.14, "600 K": 1.18}}, "dielectric_response": {"method": "Perturbation theory in r²SCAN+rVV10 by our DFT code, on a shifted 2×2×2 mesh, with the ions' part from the harmonic modes at Γ. One soft mode can dominate that part in a cell.", "known_error": "These weren't themselves checked against measurements. In 356 oxide cells both constants were a median 2% above those of a method in VASP, whose static constant erred by about 25% against measured oxides. That one was 1.6 to 1.8 times too high for five of nine films with much La or Zr, and only 0.4 to 0.6 of the four highest measured constants, those of Nb₂O₅, SrTa₂O₆, LaLuO₃ and a bismuth borate.", "electronic_dielectric_constant": 4.85, "static_dielectric_constant": 23.6, "mean_born_charges_e": {"Hf": 5.09, "O": -2.55, "Ti": 4.81, "Y": 4.03, "Zr": 5.22}}, "notes_on_the_results": {"remarks": ["1 of the 6 melts showed Bragg peaks at first, and ended amorphous only when cooled again, faster."]}, "run_times": ["r²SCAN+rVV10 relaxation, perturbation theory with a field and Allen–Feldman sums in our DFT code (100 atoms): 577 s on 16 vCPUs (AMD EPYC)."]}